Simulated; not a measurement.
{"formula": "Cu4Zr7S16", "space_group": "R3m", "property": "point defect", "of": {"defect": "Nb on Zr's site", "site": ["Zr", "9b", 0.1616, 0.8384, 0.3891]}, "method": {"name": "HSE06 supercell at one k-point, with the atoms held where r²SCAN left them after a search in PBEsol, and corrected for its size", "program": "VASP 6.6.1, with our DFT code for the band gap and the permittivities, and pydefect 0.10.1 for the correction"}, "notes": ["Charges from +1 to −1 were calculated, in a supercell of 81 atoms whose images lie 12.7 Å apart. There, at one mean-value k-point, away from Γ, VASP relaxed 13 defect structures with PBEsol, and then, with r²SCAN, the best at each charge that the defect held. A relaxation stops, often at its first step in the second functional, once it is predicted to gain under 4 meV more in the first or 8 meV in the second, and that gain is counted. One that runs out of steps may have up to 50 meV left. The size correction (after Kumagai and Oba) uses a static permittivity of 18 to 30 by axis, from our DFT code's perturbation theory with r²SCAN. That functional gives this crystal a direct gap of only 0.46 eV, so the permittivity is a rough one, from a coarse k-mesh that avoids the points of high symmetry. Of three sites it is on the one that is lowest at a charge of +1, by 0.11 and 0.12 eV in PBEsol. Its other charges were started only there, and on another site its levels may differ.", "VASP then ran HSE06 on four of the defect's structures and on the perfect cell, with the atoms held. Those are the states that were stable in r²SCAN or might become so, with any other spin that lay lowest in PBEsol but that neither of the two could hold, and the hybrid hasn't tested any other charge. The valence-band top is the perfect cell's highest level, moved by r²SCAN's step from its k-point to the true top, and the gap of 1.1 eV is HSE06's by our DFT code.", "Where Nb has a partly filled d or f shell, its levels are less sure, since its structures and spins come from semilocal functionals, and a hybrid too can misplace such a shell.", "Only the nearest neighbours are listed, so longer bonds may be left out.", "The remaining notes are on the crystal's structure and ground state.", "r²SCAN puts Cu's and Ag's filled d levels too high, so such a compound's gap is typically 0.6 to 1.1 eV too narrow, and can close."], "values": {"host_band_gap_eV": 1.09, "stable_charges": [1, 0], "transition_levels": [{"charges": "+1/0", "above_valence_band_eV": 0.77, "below_conduction_band_eV": 0.32}]}, "structure": {"cell": {"a": 7.424, "c": 35.788}, "sites": [["Cu", "3a", 0, 0, 0], ["Cu", "3a", 0, 0, 0.119], ["Cu", "3a", 0, 0, 0.2866], ["Cu", "3a", 0, 0, 0.6202], ["Zr", "3a", 0, 0, 0.8099], ["Zr", "9b", 0.1616, 0.8384, 0.3891], ["Zr", "9b", 0.1676, 0.8324, 0.8931], ["S", "3a", 0, 0, 0.1845], ["S", "3a", 0, 0, 0.4304], ["S", "3a", 0, 0, 0.6838], ["S", "3a", 0, 0, 0.9341], ["S", "9b", 0.1612, 0.8388, 0.7658], ["S", "9b", 0.1678, 0.8322, 0.2642], ["S", "9b", 0.1694, 0.8306, 0.0176], ["S", "9b", 0.1743, 0.8257, 0.5178]], "relaxed_in": "r²SCAN", "starting_structure": "a guess, made by putting other elements into another crystal's structure, and relaxing or resizing it with learned potentials"}, "ground_state": {"method": "r²SCAN", "program": "our DFT code", "energy_above_hull_meV_per_atom": 0, "magnetic_order": "none"}, "notes_on_the_results": {"notes": ["As the Fermi level rises through the gap, the defect's charge goes from +1 to 0. (+1/0) lies 0.77 eV above the valence-band top and 0.32 eV below the conduction-band bottom. No negative state was found to be stable in the gap (though the crossing (0/−1) lies only 0.08 eV inside the conduction band).", "Counting from the valence-band top, the study from r²SCAN's energies, in the same gap, has (+1/0) at 0.95 eV.", "At a charge of +1, it has 6 S at 2.38 to 2.61 Å, where Zr had 6 S at 2.50 to 2.65 Å. At a charge of 0, with one unpaired electron and 80% of the atoms' spin on one Nb, it has 6 S at 2.40 to 2.65 Å, where Zr had 6 S at 2.50 to 2.65 Å."], "on_the_method": {"known_error": "Twenty donors' levels were 0.13 eV from measured ones on average, but the eight deeper than 0.1 eV were 0.3 off and the worst 1.2."}}, "run_times": {"this_property": ["Our DFT code, r²SCAN single point (27 atoms, 25 k-points): 12 s on 4 vCPUs (AMD EPYC).", "Our DFT code, HSE06 single point (27 atoms, 32 k-points): 97 s on 32 vCPUs (Intel Xeon).", "Our DFT code, r²SCAN single point with band energies (27 atoms, 32 k-points, bands at 4 k-points): 12 s on 4 vCPUs (AMD EPYC).", "Our DFT code, r²SCAN DFPT permittivity and Born charges with their ground state (27 atoms, 25 k-points): 15 min on 16 vCPUs (AMD EPYC).", "Our DFT code, r²SCAN DFPT Γ-point phonons with their ground state (27 atoms, 25 k-points): 4.1 h on 16 vCPUs (Intel Xeon).", "pydefect, finite-size charge corrections, 21 runs: 2 to 4 s each on 4 vCPUs (AMD EPYC), summing to 53 s.", "Its runs, timed or not, include those on the perfect crystal, and the semilocal search for the defect's structures."]}}